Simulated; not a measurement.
{"formula": "K2SrPuF8", "space_group": "I-4m2", "property": "orbital make-up of the electronic states", "method": {"name": "r²SCAN+U (U = 1 eV on Pu), with Löwdin's projections of the states", "program": "dft", "known_error": "We haven't tested it with a U on an f shell, and without a U another choice of orbitals often changes a share by 10 to 60% of itself, and typically moves a centre by 0.1 eV, or by 0.3 for an early metal's d and 0.7 for a metal's p."}, "notes": ["The DFT code projects the states on free atoms' orbitals, made orthogonal by Löwdin's method, and our own script averages over energy, so counts and shares are approximate.", "A shell's centre is the mean energy of the middle 80% of its filled states, over all its element's atoms, and its marks are the means around their 10% and 90% points. Its count includes its share of the bonds, so a formally empty shell has one too.", "What a shell has below the lowest energy that is counted, as in the 2s bands of N, O and F, is left out, so its count can be short.", "Energies are from the valence-band top, and states are counted down to −12 eV, or −17 for K 3p. A shell may have gaps between its marks, so its centre is a mean and needn't be a level. Weight in a distant band can pull a mark far out, and the centre too.", "The U lowers the filled states of the shell that it acts on and raises the empty ones, so these figures depend on its size.", "In reality the 5f states of Pu are much changed by spin–orbit coupling and by correlation, which are left out, so their figures are only a rough guide.", "The shares of the highest filled and the lowest empty state are means over any states that are degenerate with them. Those within 0.3 eV can differ, since a flatter band nearby can outweigh that state.", "The rest of the states lies in shells that aren't named, such as most elements' outer s, or in no orbital, as between the atoms. Most metals' empty p shells aren't projected on, so their neighbours' counts and shares take in part of that weight.", "The empty d shell of Sr is projected on for the shares, and not for the counts.", "The d shells of Sr and Pu are wide enough to take in part of the neighbours' states, so their weight in the filled states can be too high.", "The remaining notes are on the crystal's structure and ground state.", "With spin–orbit coupling a gap in r²SCAN+U is usually too narrow, so it needn't be nearer the real one than the gap without.", "r²SCAN+U can choose the wrong magnetic order, or give one to a crystal that really has none."], "caution": "The crystal's structure or ground state is in some doubt; see the notes after the results.", "values": {"filled_shells": {"K 3p": {"electrons_per_atom": 6.0, "centre_eV": -10.05, "lower_mark_eV": -10.2, "upper_mark_eV": -9.9}, "Pu 6d": {"electrons_per_atom": 1.1, "centre_eV": -3.36, "lower_mark_eV": -3.6, "upper_mark_eV": -3.0}, "Pu 5f": {"electrons_per_atom": 4.6, "centre_eV": -1.06, "lower_mark_eV": -3.0, "upper_mark_eV": -0.1}, "F 2p": {"electrons_per_atom": 5.6, "centre_eV": -2.35, "lower_mark_eV": -3.4, "upper_mark_eV": -1.4}}, "shares_within_0.3_eV_of_the_valence_band_top_percent": {"Pu 5f": 67, "F 2p": 30, "the rest": 3}, "shares_within_0.3_eV_of_the_conduction_band_bottom_percent": {"Pu 5f": 92, "F 2p": 6, "the rest": 2}, "shares_of_the_highest_filled_state_percent": {"Pu 5f": 65, "F 2p": 33, "the rest": 2}, "shares_of_the_lowest_empty_state_percent": {"Pu 5f": 92, "F 2p": 6, "the rest": 2}, "other_spins_edge_below_the_valence_band_top_eV": 1.22, "other_spins_edge_above_the_conduction_band_bottom_eV": 1.0, "top_and_bottom_have_opposite_spins": false}, "structure": {"cell": {"a": 5.897, "c": 11.301}, "sites": [["K", "2a", 0, 0, 0], ["K", "2c", 0, 0.5, 0.25], ["Sr", "2b", 0, 0, 0.5], ["Pu", "2d", 0, 0.5, 0.75], ["F", "16j", 0.2143, 0.27, 0.6326]], "relaxed_in": "r²SCAN+U (U = 1 eV on Pu)", "starting_structure": "a calculated one from the Alexandria database"}, "ground_state": {"method": "r²SCAN+U", "program": "dft", "energy_above_hull_meV_per_atom": 5, "magnetic_order": "ferromagnetic", "kind_of_order_is_decided_in_this_method": false}, "notes_on_the_results": {"notes": ["The highest energy at which K 3p holds most of the states is −9.87 eV, and the next band begins 6.05 eV above that.", "The remaining notes are on the crystal's structure and ground state.", "The ground state's moments on plutonium are the spins alone, without the orbital moments that spin–orbit coupling brings. The real moments on plutonium, and their order, may be quite different, or they may vanish.", "The magnetic order is undecided, since the lowest states are too close to rank with confidence.", "An order of the f orbitals shifts atoms by up to 0.03 Å, which is averaged out in the structure that is given.", "The electrons with a U may settle in several states, and this is the lowest that a search found in this cell."]}, "run_times": {"this_property": ["r²SCAN+U single point with density of states, 2 runs (12 atoms, 5×5×5 k-mesh, 1,210-point k-mesh for the density of states, spin-polarised): 86 s to 4.2 min each on 16 vCPUs.", "Of these, the runs added for the analysis of the shells (methods run: r²SCAN+U) used 68 vCPU-minutes.", "Of these, the runs added for the analysis of the band edges (methods run: r²SCAN+U) used 23 vCPU-minutes.", "A calculation may also rest on runs that weren't added for it."]}}